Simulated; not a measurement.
{"formula": "SiO2", "space_group": "P2_13", "property": "effective masses", "method": {"name": "r²SCAN without spin–orbit coupling or phonons, as the bare bands' conductivity masses, averaged over each edge's carriers at 300 K", "program": "The DFT code and BoltzTraP2 26.3.1", "known_error": "We have no test on bands as narrow as its holes', whose masses depend strongly on the functional, and whose real carriers often hop as small polarons, while in our tests the electrons' masses of 12 semiconductors were 8% off HSE06's."}, "notes": ["The distance to the next band is the least at one k-point, among the states within 0.1 eV of the edge.", "The remaining notes are on the crystal's structure and ground state.", "The gap in r²SCAN is typically 20 to 30% too narrow, by our tests."], "caution": "The crystal's structure or ground state is in some doubt; see the notes after the results.", "structure": {"cell": {"a": 7.095}, "sites": [["Si", "4a", 0.0214, 0.0214, 0.0214], ["Si", "4a", 0.2823, 0.2823, 0.2823], ["O", "4a", 0.1517, 0.1517, 0.1517], ["O", "12b", 0.0412, 0.6393, 0.6627]], "relaxed_in": "r²SCAN", "starting_structure": "a calculated one from the Alexandria database"}, "values": {"electron_mass_mₑ": 0.56, "electron_density_of_states_mass_mₑ": 0.55, "effective_density_of_conduction_states_at_300_K_per_cm3": 1e+19, "conduction_bottom_at": "Γ", "distance_to_the_next_conduction_band_eV": 2.66, "hole_mass_mₑ": 3.5, "hole_density_of_states_mass_mₑ": 16, "effective_density_of_valence_states_at_300_K_per_cm3": 1.6e+21, "valence_top_at": "R", "distance_to_the_next_valence_band_eV": 0.0}, "measured": ["Measured on SiO2 (amorphous): electron mass 0.5 m_e (film, tunnelling effective mass, thermally grown thin oxide, Fowler-Nordheim tunnelling)."], "ground_state": {"method": "r²SCAN", "program": "dft", "energy_above_hull_meV_per_atom": 11, "magnetic_order": "none"}, "notes_on_the_results": {"notes": ["The valence band comes within 0.02 eV of its top at Γ too.", "Four bands meet at the valence top, to within 5 meV.", "The remaining notes are on the crystal's structure and ground state.", "The crystal lies 11 meV per atom above another structure of this formula, a measured one (COD 9005017) in space group P3_221."]}, "run_times": {"this_property": ["r²SCAN single point with band energies, 3 runs (24 atoms, 32 k-points): from 9 s (bands at 1 k-point) to 17 s (bands at 15 k-points) on 4 vCPUs (Intel Xeon), summing to 41 s.", "r²SCAN single point with band energies, 4 runs (24 atoms, 32 k-points): from 16 s to 38 s (both of those: bands at 320 k-points) on 16 vCPUs, summing to 1.8 min.", "BoltzTraP2, band interpolation and Boltzmann transport (24 atoms, 9 bands, 330 irreducible k-points): 6 s on 4 vCPUs (Intel Xeon).", "Together these used 32 vCPU-minutes."]}}